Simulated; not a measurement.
{"formula": "BaCuAl2", "space_group": "R-3m", "property": "orbital make-up of the electronic states", "method": {"name": "r²SCAN, with Löwdin's projections of the states", "program": "our DFT code", "known_error": "In our tests on 61 crystals, our DFT code and VASP agreed within 0.05 eV on a centre and 1 point on a share nine times in ten, but another choice of orbitals often changes a share by 10 to 60% of itself, and typically moves a centre by 0.1 eV, or by 0.3 for an early metal's d and 0.7 for a metal's p."}, "notes": ["Our DFT code projects the states on free atoms' orbitals, made orthogonal by Löwdin's method, and our own script averages over energy, so counts and shares are approximate.", "A shell's centre is the mean energy of the middle 80% of its filled states, over all its element's atoms, and its marks are the means around their 10% and 90% points. Its count includes its share of the bonds, so a formally empty shell has one too.", "Energies are from the Fermi level, and states are counted down to −12 eV, or −17 for Ba 5p and Al 3p. A shell may have gaps between its marks, so its centre is a mean and needn't be a level. Weight in a distant band can pull a mark far out, and the centre too.", "Densities of states are of both spins, and are converged to about 5%, except beside narrow peaks and in dips. Those at the Fermi level are averaged over about 0.1 eV, so beside a steep edge they take in its tail.", "The rest of the states lies in shells that aren't named, such as most elements' outer s, or in no orbital, as between the atoms. Most metals' empty p shells aren't projected on, so their neighbours' counts and shares take in part of that weight.", "The empty d shell of Ba is projected on for the shares, and not for the counts.", "The d shell of Ba is wide enough to take in part of the neighbours' states, so its weight at the Fermi level can be too high.", "These states are calculated without spin–orbit coupling, which would split Ba 5p."], "caution": "The crystal's structure or ground state is in some doubt; see the notes after the results.", "values": {"filled_shells": {"Ba 5p": {"electrons_per_atom": 6.0, "centre_eV": -13.96, "lower_mark_eV": -14.2, "upper_mark_eV": -13.7}, "Cu 3d": {"electrons_per_atom": 9.7, "centre_eV": -3.58, "lower_mark_eV": -4.3, "upper_mark_eV": -3.0}, "Al 3p": {"electrons_per_atom": 2.7, "centre_eV": -2.66, "lower_mark_eV": -6.8, "upper_mark_eV": -0.5}}, "states_at_the_fermi_level_per_eV_per_atom": 0.47, "mean_states_per_eV_per_atom_in_ranges_from_the_fermi_level": {"−1.5 to 0 eV": 0.5, "−0.3 to 0 eV": 0.45, "0 to 0.3 eV": 0.54, "0 to 1.5 eV": 0.46}, "shares_at_the_fermi_level_percent": {"Al 3p": 43, "Ba 5d": 38, "Cu 3d": 4, "the rest": 15}, "states_at_the_fermi_level_per_eV_per_atom_of_its_element": {"Ba 5d": 0.71, "Cu 3d": 0.076, "Al 3p": 0.4}}, "structure": {"cell": {"a": 4.284, "c": 18.739}, "sites": [["Ba", "3a", 0, 0, 0], ["Cu", "3b", 0, 0, 0.5], ["Al", "6c", 0, 0, 0.1955]], "relaxed_in": "r²SCAN", "starting_structure": "a calculated one from the Alexandria database"}, "ground_state": {"method": "r²SCAN", "program": "our DFT code", "energy_above_hull_meV_per_atom": 70, "magnetic_order": "ferromagnetic", "kind_of_order_is_decided_in_this_method": false}, "notes_on_the_results": {"notes": ["Within 1.5 eV of the Fermi level the density of states, per eV and atom and averaged over about 0.1 eV, is highest (0.61) at +0.40 eV. Within 1.5 eV of the Fermi level it is lowest (0.24) at +1.40 eV.", "The remaining notes are on the crystal's structure and ground state.", "The crystal lies 70 meV per atom above another structure of this formula, one built by analogy with a form of MgCuAl₂, in space group Cmcm.", "DFT often gives a metal weak moments that the real one lacks, so this one's may not be real."]}, "run_times": {"this_property": ["Our DFT code, r²SCAN single point with density of states, 2 runs (4 atoms, 10×10×10 k-mesh, 18×18×18 k-mesh for the density of states, spin-polarised): 17 to 25 s each on 16 vCPUs.", "Of these, the runs added for the analysis of the shells (methods run: r²SCAN) used 4.5 vCPU-minutes.", "Of these, the runs added for the analysis of the Fermi level (methods run: r²SCAN) used 6.7 vCPU-minutes.", "A calculation may also rest on runs that weren't added for it."]}}